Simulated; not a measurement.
{"formula": "Ba2NiC2", "space_group": "P-3m1", "property": "relaxed structure and formation energy", "method": {"name": "r²SCAN", "program": "dft", "known_error": "On magnetic metals in our tests, it missed measured formation enthalpies by 0.08 eV per atom and volumes by 2% on average. Its competing phases and elements may have used any of our builds. Put on one zero, their energies agreed within 0.13 meV per atom in nine of ten, but about one magnetic run in fifty ended in another state."}, "notes": ["A learned potential took the relaxation's first steps, and DFT finished it. No distortion of lower symmetry was looked for, except any that an order of spins or orbitals brings, so the crystal may be unstable against one.", "The hull is built from a list of measured and predicted phases of these elements, in the same method. Most of those were relaxed by a learned potential and then loosely by DFT, which in a few left the potential's cell as it was.", "In our tests the cohesive energies of 22 transition metals missed by 0.4 eV per atom on average, and a compound carries its elements' errors in proportion.", "The states at the Fermi level are averaged over about 0.1 eV.", "The formation energy is relative to bcc Ba, ferromagnetic fcc Ni and graphite.", "Our list of phases has no other structure of this formula, so none was compared.", "r²SCAN can give a metal moments that are too large, or that the real one lacks, and can choose the wrong order."], "caution": "Some of these results are doubtful; see the notes after them.", "structure": {"cell": {"a": 5.168, "c": 4.931}, "sites": [["Ba", "2d", "1/3", "2/3", 0.2859], ["Ni", "1a", 0, 0, 0], ["C", "2c", 0, 0, 0.3675]], "relaxed_in": "r²SCAN", "before_relaxation": {"source": "a guess, made by putting other elements into another crystal's structure, and relaxing or resizing it with learned potentials", "space_group": "P-3m1", "cell": {"a": 5.152, "c": 4.924}, "sites": [["Ba", "2d", "1/3", "2/3", 0.2819], ["Ni", "1a", 0, 0, 0], ["C", "2c", 0, 0, 0.3672]]}}, "values": {"formation_energy_eV_per_atom": -0.143, "energy_above_hull_meV_per_atom": 0, "cohesive_energy_eV_per_atom": 4.93, "band_gap_eV": 0.0, "states_at_fermi_level_per_eV_per_atom": 0.46, "unenhanced_sommerfeld_coefficient_mJ_per_K2_per_mol_of_atoms": 1.08, "density_g_per_cm3": 5.2, "volume_Å3_per_atom": 22.81, "magnetic_order": "ferromagnetic", "kind_of_order_is_decided_in_this_method": false, "net_moment_μB_per_formula_unit": 1.2, "dimensions_of_bonding": 3, "is_polar": false, "nearest_neighbours_Å": {"C–C": 1.31, "Ni–C": 1.81, "Ba–C": 3.01}, "neighbours": {"Ba": "6 C (3 at 3.01 and 3 at 3.44 Å) and 3 Ni at 3.30 Å", "Ni": "2 C at 1.81 Å (180° apart)", "C": "1 C at 1.31 Å, 1 Ni at 1.81 Å (C–C–Ni 180°) and 6 Ba (3 at 3.01 and 3 at 3.44 Å)"}, "shortest_distances_of_other_pairs_Å": {"Ba–Ba": 3.66}, "lowest_mixture_of_other_formulas": [{"formula": "Ba7Ni2C12", "space_group": "P-3", "share_of_atoms": 0.7, "formation_energy_eV_per_atom": -0.198, "structure_is_from": "our own calculations"}, {"formula": "Ba2Ni3", "space_group": "P-3m1", "share_of_atoms": 0.222, "formation_energy_eV_per_atom": -0.018, "structure_is_from": "OQMD"}, {"formula": "Ba", "share_of_atoms": 0.078}], "energy_above_that_mixture_meV_per_atom": 0}, "notes_on_the_results": {"notes": ["A rougher run with slight opposed spins ended close enough in energy to parallel spins that those may not be the lowest, so the kind of order isn't decided.", "Through its 6 C, Ba shares faces with 3 Ba, and edges with 9 Ba. That count leaves out Ni.", "The relaxed crystal is itself among the listed phases, one built by analogy with a form of Ca₂NiC₂."]}, "run_times": {"relaxation_and_ground_state": ["The learned potential PET-OMat, first guess at the structure, which DFT may not use (5 atoms): 8 s on 4 vCPUs (Intel Xeon).", "r²SCAN single point, 6 runs: from 6 s (5 atoms, 486 k-points, light settings) to 22 s (5 atoms, 900 k-points, spin-polarised) on 4 vCPUs, summing to 80 s.", "r²SCAN single point, 4 runs (spin-polarised): from 10 s (10 atoms, 256 k-points, light settings) to 17 s (20 atoms, 128 k-points, light settings) on 16 vCPUs (AMD EPYC), summing to 57 s.", "r²SCAN relaxation, 2 runs (spin-polarised): 11 s (5 atoms, 486 k-points, 6 steps) and 13 s (10 atoms, 196 k-points, 5 steps) on 16 vCPUs (AMD EPYC).", "r²SCAN single point with band energies (5 atoms, 900 k-points, bands at 262 k-points, spin-polarised): 18 s on 16 vCPUs (AMD EPYC).", "Together these used 32 vCPU-minutes."]}}